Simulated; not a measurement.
{"formula": "Ca2YNbO6", "space_group": "Pc", "property": "refractive index and optical absorption", "method": {"name": "r²SCAN by independent particles, moved to HSE06's gap, without excitons, local fields, phonons or spin–orbit coupling", "program": "dft", "known_error": "In our tests on 54 crystals with direct gaps over 1.2 eV, it missed the refractive index measured below the gap by 3% on average, while Abbe numbers were about a quarter too high, and absorption near the edge was often only half the measured."}, "notes": ["The onsets share the error of HSE06's gap. In our tests on 35 oxides of early transition metals to which it gave over 4 eV, HSE06's gap was always wider than the measured one, mostly an edge of absorption, by 1.0 eV on average.", "The remaining notes are on the crystal's structure and ground state.", "In a wide-gap oxide of Ti, V, Nb, Ta, Mo or W, the gap in r²SCAN is typically 0 to 15% below the measured edge of absorption, by our tests."], "caution": "The crystal's structure or ground state is in some doubt; see the notes after the results.", "values": {"refractive_index_at_long_wavelengths": 2.0, "electronic_permittivity": 4.0, "refractive_index_at_589_nm": 2.04, "refractive_index_at_589_nm_by_polarisation": {"at 12° from c": 2.01, "along b": 2.05, "at 22° from a": 2.06}, "birefringence_at_long_wavelengths": 0.048, "birefringence_at_589_nm": 0.052, "abbe_number": 34, "onset_of_direct_absorption_at_1_per_μm_eV": 5.5, "onset_above_band_gap_eV": 0.1, "onset_of_direct_absorption_at_10_per_μm_eV": 5.63, "direct_absorption_at_589_nm_per_μm": 0, "efficiency_of_an_ideal_solar_cell_0.5_μm_thick_by_direct_absorption_percent": 0.0}, "structure": {"cell": {"a": 5.54, "b": 5.837, "c": 9.735, "beta": 124.07}, "sites": [["Ca", "2a", 0, 0.1966, 0], ["Ca", "2a", 0.2326, 0.2496, 0.7476], ["Y", "2a", 0.4554, 0.3074, 0.4831], ["Nb", "2a", 0.7357, 0.2421, 0.2506], ["O", "2a", 0.0032, 0.4867, 0.8366], ["O", "2a", 0.0937, 0.067, 0.3165], ["O", "2a", 0.3945, 0.4101, 0.2111], ["O", "2a", 0.515, 0.0568, 0.6774], ["O", "2a", 0.6236, 0.3193, 0.0247], ["O", "2a", 0.8294, 0.1813, 0.4822]], "relaxed_in": "r²SCAN", "starting_structure": "a guess, made by putting other elements into another crystal's structure, and relaxing or resizing it with learned potentials"}, "ground_state": {"method": "r²SCAN", "program": "dft", "energy_above_hull_meV_per_atom": 21, "magnetic_order": "none"}, "notes_on_the_results": {"notes": ["Every transition is moved up by 1.09 eV, which makes the least direct gap 5.50 eV, as in HSE06. The band gap in HSE06 is 5.40 eV, and without phonons nothing is absorbed between the two.", "The transition across r²SCAN's least direct gap, at Γ, is weak: its Kane energy 2|p|²/m is 0.40 eV, as a mean over polarisations. The first transition at that point whose mean Kane energy is 1 eV or more lies 0.35 eV higher.", "Up to 13 eV, the mean ε₂, smoothed by 0.1 eV, has peaks of 5.3 at 6.2 eV, 5.7 at 9.5 eV and 5.2 at 11.3 eV.", "The remaining notes are on the crystal's structure and ground state.", "Another structure of this formula, one from the Materials Project in space group P2_1/c, lies 11 meV per atom below the crystal."]}, "run_times": {"this_property": ["HSE06 single point with band energies (20 atoms, 24 k-points, bands at 7 k-points): 27 s on 16 vCPUs (AMD EPYC).", "r²SCAN single point with independent-particle optics (20 atoms, 72 k-points, 36-point k-mesh for the optics, 178 bands, k·p interpolation between the k-points): 88 s on 4 vCPUs (AMD EPYC).", "r²SCAN single point with independent-particle optics (20 atoms, 72 k-points, 1 k-point for the optics, 74 empty bands): 46 s on 4 vCPUs (AMD EPYC).", "Together these used 16 vCPU-minutes."]}}